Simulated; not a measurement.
{"formula": "Ba3Pd2P2", "space_group": "Immm", "property": "orbital make-up of the electronic states", "method": {"name": "r²SCAN+rVV10, with Löwdin's projections of the states", "program": "our DFT code", "known_error": "In our tests on 61 crystals, our DFT code and VASP agreed within 0.05 eV on a centre and 1 point on a share nine times in ten, but another choice of orbitals often changes a share by 10 to 60% of itself, and typically moves a centre by 0.1 eV, or by 0.3 for an early metal's d and 0.7 for a metal's p."}, "notes": ["Our DFT code projects the states on free atoms' orbitals, made orthogonal by Löwdin's method, and our own script averages over energy, so counts and shares are approximate.", "A shell's centre is the mean energy of the middle 80% of its filled states, over all its element's atoms, and its marks are the means around their 10% and 90% points. Its count includes its share of the bonds, so a formally empty shell has one too.", "Energies are from the Fermi level, and states are counted down to −12 eV, or −17 for Ba 5p and P 3p. A shell may have gaps between its marks, so its centre is a mean and needn't be a level. Weight in a distant band can pull a mark far out, and the centre too.", "Densities of states are of both spins, and are converged to about 5%, except beside narrow peaks and in dips. Those at the Fermi level are averaged over about 0.1 eV, so beside a steep edge they take in its tail.", "The rest of the states lies in shells that aren't named, such as most elements' outer s, or in no orbital, as between the atoms. Most metals' empty p shells aren't projected on, so their neighbours' counts and shares take in part of that weight.", "The empty d shell of Ba is projected on for the shares, and not for the counts.", "The d shell of Ba is wide enough to take in part of the neighbours' states, so its weight at the Fermi level can be too high.", "These states are calculated without spin–orbit coupling, which would split Ba 5p."], "values": {"filled_shells": {"Ba 5p": {"electrons_per_atom": 6.0, "centre_eV": -13.88, "lower_mark_eV": -14.4, "upper_mark_eV": -13.2}, "Pd 4d": {"electrons_per_atom": 9.5, "centre_eV": -3.05, "lower_mark_eV": -4.2, "upper_mark_eV": -1.5}, "P 3p": {"electrons_per_atom": 4.5, "centre_eV": -2.48, "lower_mark_eV": -4.5, "upper_mark_eV": -0.8}}, "states_at_the_fermi_level_per_eV_per_atom": 0.31, "mean_states_per_eV_per_atom_in_ranges_from_the_fermi_level": {"−1.5 to 0 eV": 0.56, "−0.3 to 0 eV": 0.23, "0 to 0.3 eV": 0.33, "0 to 1.5 eV": 0.53}, "shares_at_the_fermi_level_percent": {"Ba 5d": 35, "P 3p": 26, "Pd 4d": 24, "the rest": 15}, "states_at_the_fermi_level_per_eV_per_atom_of_its_element": {"Ba 5d": 0.25, "Pd 4d": 0.26, "P 3p": 0.28}}, "structure": {"cell": {"a": 4.475, "b": 4.631, "c": 18.489}, "sites": [["Ba", "2a", 0, 0, 0], ["Ba", "4j", 0.5, 0, 0.1853], ["Pd", "4i", 0, 0, 0.4221], ["P", "4j", 0.5, 0, 0.3691]], "relaxed_in": "r²SCAN+rVV10", "starting_structure": "a calculated one from the Alexandria database"}, "ground_state": {"method": "r²SCAN+rVV10", "program": "our DFT code", "energy_above_hull_meV_per_atom": 52, "magnetic_order": "none"}, "notes_on_the_results": {"notes": ["Within 1.5 eV of the Fermi level the density of states, per eV and atom and averaged over about 0.1 eV, is highest (0.97) at −0.80 eV. Within 1.5 eV of the Fermi level it is lowest (0.16) at −0.30 eV."]}, "run_times": {"this_property": ["Our DFT code, r²SCAN+rVV10 single point with density of states, 2 runs (7 atoms, 8×8×8 k-mesh, 15×15×15 k-mesh for the density of states): 27 to 31 s each on 16 vCPUs (AMD EPYC).", "Of these, the runs added for the analysis of the shells (methods run: r²SCAN+rVV10) used 7.2 vCPU-minutes.", "Of these, the runs added for the analysis of the Fermi level (methods run: r²SCAN+rVV10) used 8.3 vCPU-minutes.", "A calculation may also rest on runs that weren't added for it."]}}